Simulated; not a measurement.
{"formula": "LuScO3", "space_group": "P6_3cm", "property": "lattice thermal conductivity", "of": {"temperature_K": 300}, "method": {"name": "the phonons' Boltzmann equation with three-phonon, four-phonon and isotope scattering, and wave-like tunnelling between branches, on forces from r²SCAN", "program": "The DFT code, phono3py 4.13 and FourPhonon 1.3, with our own scripts for the force constants", "known_error": "In our test of r²SCAN near 300 K on 44 crystals that are bonded in three dimensions, it lay typically 13% above single crystals' measured values and 50% above polycrystals', and one in ten was off by a factor of 2."}, "notes": ["The crystal is taken as perfectly ordered, and any mixing of its elements on one kind of site, as in a solid solution, would usually lower the conductivity, and greatly if their masses differ widely.", "The conductivity is a mean over directions, for the perfect lattice as it is at 0 K, whether or not that survives to this temperature.", "The force constants were fitted to the forces in 48 randomly displaced supercells, with Born charges found by perturbation theory with r²SCAN.", "The strongest bonds set the cubic forces' share, which says little of a loosely held atom.", "The carriers' medians are weighted by the heat that each mode carries, and that of the free path needn't be the product of the other two. These medians follow whichever modes still carry the heat, so more scattering can raise them.", "Branches are counted from the lowest at each wavevector.", "The phonons' mesh has 147 wavevectors, and a listed mode's share of the heat is that of all its equivalent wavevectors together. The modes nearest Γ also stand for the longer waves that the mesh misses, so their shares, and those of the lowest frequencies, depend on the mesh.", "Tunnelling between branches is in the conductivity, and is left out of the shares of the heat and of the medians.", "An element's sites are numbered in the order in which the structure lists them.", "Wavevectors q are in the reciprocal axes of the conventional cell.", "The remaining notes are on the crystal's structure and ground state.", "The gap in r²SCAN is typically 20 to 30% too narrow, by our tests."], "values": {"conductivity_W_per_m_K": 9.4, "conductivity_by_axis_W_per_m_K": {"a": 9.7, "b": 9.7, "c": 8.7}, "isotopically_pure_conductivity_W_per_m_K": 9.4, "conductivity_in_100_nm_grains_W_per_m_K": 5.3, "conductivity_by_axis_within_one_100_nm_grain_W_per_m_K": {"a": 5.9, "b": 5.9, "c": 4.2}, "frequency_below_which_heat_is_carried_in_100_nm_grains_cm-1": {"50%": 79, "90%": 240}, "percent_of_heat_by_the_lowest_three_branches_in_100_nm_grains": 43, "lattice_thermal_diffusivity_mm2_per_s": 3.7, "isochoric_heat_capacity_MJ_per_m3_K": 2.51, "heat_carriers": {"median_free_path_nm": 68, "median_speed_km_per_s": 3.0, "median_lifetime_ps": 21, "percent_of_heat_capacity_that_carries_half_the_heat": 0.52}, "frequency_below_which_heat_is_carried_cm-1": {"50%": 54, "90%": 195}, "percent_of_heat_by_frequency_cm-1": {"0 to 50": 39, "50 to 75": 27, "75 to 100": 12, "100 to 125": 3, "125 to 150": 4, "150 to 175": 3, "175 to 200": 3, "200 to 225": 1, "225 to 250": 4, "over 250": 5}, "percent_of_heat_by_branch": {"1": 27, "2": 25, "3": 13, "4": 3, "5": 8, "6": 2, "7 to 90": 23}, "modes_that_carry_the_most_heat": [{"branch": 3, "at": "q = (1/7, 0, 0)", "equivalent_wavevectors": 6, "frequency_cm-1": 53, "speed_km_per_s": 5.4, "lifetime_ps": 38, "percent_of_heat": 9.5}, {"branch": 2, "at": "q = (1/7, 0, 0)", "equivalent_wavevectors": 6, "frequency_cm-1": 31, "speed_km_per_s": 3.2, "lifetime_ps": 100, "percent_of_heat": 9.2}, {"branch": 1, "at": "q = (1/7, 0, 1/3)", "equivalent_wavevectors": 12, "frequency_cm-1": 41, "speed_km_per_s": 3.0, "lifetime_ps": 46, "percent_of_heat": 6.9}, {"branch": 1, "at": "q = (1/7, 0, 0)", "equivalent_wavevectors": 6, "frequency_cm-1": 28, "speed_km_per_s": 3.0, "lifetime_ps": 79, "percent_of_heat": 6.4}, {"branch": 1, "at": "q = (0, 0, 1/3)", "equivalent_wavevectors": 2, "frequency_cm-1": 31, "speed_km_per_s": 3.2, "lifetime_ps": 140, "percent_of_heat": 5.0}, {"branch": 2, "at": "q = (0, 0, 1/3)", "equivalent_wavevectors": 2, "frequency_cm-1": 31, "speed_km_per_s": 3.2, "lifetime_ps": 140, "percent_of_heat": 5.0}, {"branch": 2, "at": "q = (1/7, 0, 1/3)", "equivalent_wavevectors": 12, "frequency_cm-1": 43, "speed_km_per_s": 3.1, "lifetime_ps": 31, "percent_of_heat": 4.9}, {"branch": 5, "at": "q = (1/7, 0, 1/3)", "equivalent_wavevectors": 12, "frequency_cm-1": 76, "speed_km_per_s": 4.9, "lifetime_ps": 11, "percent_of_heat": 4.3}], "heat_capacity_weighted_anharmonic_linewidth_percent_of_frequency": 2.0, "cubic_forces_at_classical_thermal_displacements_percent_of_harmonic": 15, "four_phonon_percent_of_heat_carrying_phonons_scattering": 5, "tunnelling_percent_of_conductivity": 7}, "measured": ["Measured on LuScO3 (cubic sesquioxide, Ia-3): thermal conductivity 3.9 W/(m K) (single crystal, undoped)."], "structure": {"cell": {"a": 6.082, "c": 12.086}, "sites": [["Lu", "2a", 0, 0, 0], ["Lu", "4b", "1/3", "2/3", 0.0393], ["Sc", "6c", 0.3336, 0, 0.2729], ["O", "2a", 0, 0, 0.3013], ["O", "4b", "1/3", "2/3", 0.2504], ["O", "6c", 0.3055, 0, 0.1037], ["O", "6c", 0.3623, 0, 0.4405]], "relaxed_in": "r²SCAN", "starting_structure": "a calculated one from the Materials Project"}, "ground_state": {"method": "r²SCAN", "program": "dft", "energy_above_hull_meV_per_atom": 45, "magnetic_order": "none"}, "notes_on_the_results": {"notes": ["The conductivity would be 5% higher without four-phonon scattering, and unchanged in the relaxation-time approximation.", "Our own correction for the longest sound waves, which phono3py's mesh samples poorly, gives 20% of the conductivity.", "The grains' walls are taken to scatter every phonon. The conductivity in grains includes 0.67 W/(m K) of tunnelling, which was calculated again with the walls' scattering added to the modes' widths. The values by axis within one grain include tunnelling.", "Tunnelling isn't calculated again for the mean values without four-phonon scattering and with one isotope of each element, but is held at 0.67 W/(m K).", "By the fitted force constants, the lowest optical mode at Γ is 67 cm⁻¹, moving the atoms mostly perpendicular to c, with 91% of its kinetic energy on Lu (61% on Lu2 and 30% on Lu1); and the lowest mode of the waves that double the cell, at A, is 45 cm⁻¹, moving the atoms mostly perpendicular to c, with 74% of its kinetic energy on Lu (49% on Lu2 and 24% on Lu1), 14% on O and 12% on Sc. A mode can be low because its atoms are heavy, so these shares needn't show which atom is held most loosely.", "A separate calculation of its harmonic spectrum, by frozen waves, found no imaginary mode at its own wavevectors."]}, "run_times": {"this_property": ["Drawing of randomly displaced supercells: 2 s on 4 vCPUs (AMD EPYC).", "r²SCAN single point, 46 runs: from 13 s (120 atoms, 2 k-points) to 68 s (150 atoms, 6 k-points) on 16 vCPUs, summing to 18 min.", "r²SCAN single point, 6 runs: from 35 s (90 atoms, 2 k-points) to 39 s (120 atoms, 1 k-point) on 4 vCPUs (AMD EPYC), summing to 3.6 min.", "r²SCAN DFPT permittivity and Born charges with their ground state (30 atoms, 32 k-points, further k-points of its own for the field's response): 1.8 min on 4 vCPUs (AMD EPYC).", "phono3py and FourPhonon, phonon Boltzmann transport with three-phonon scattering and randomly sampled four-phonon processes, after a fit of force constants to given forces (30 atoms, 147 three-phonon q-points): 16 min on 16 vCPUs (AMD EPYC).", "Together these used 9.6 vCPU-hours."]}}